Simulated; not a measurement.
{"formula": "NbV8W3", "space_group": "P3m1", "property": "Bader charges", "method": {"name": "r²SCAN, with Bader's analysis of the density", "program": "our DFT code", "known_error": "In our tests on over 100 crystals, our DFT code's and VASP's mean charges of an element differed by 0.01 e in the median, and by about 0.3 e at most, in perchlorates, where our DFT code's match a calculation with all the electrons."}, "notes": ["Sites are numbered by element in the order of the structure's list, and are given only where an element's atoms differ by 0.05 e or more.", "A Bader charge is not an oxidation state: in a salt it's usually smaller, and in an alloy it also counts how the atoms share the space.", "Our own script averages the atoms' charges, and gives any maximum of the density on a bond between two like atoms of a non-metal or metalloid to those atoms.", "Electrons between the atoms, as in an electride, count as an atom's unless the density has a maximum there.", "The values leave out spin–orbit coupling."], "values": {"mean_charges_e": {"Nb": 0.7, "V": 0.18, "W": -0.71}, "charges_of_unlike_sites_e": {"V1": 0.06, "V2": 0.21, "V3": 0.23, "V4": 0.16, "W1": -0.66, "W2": -0.89, "W3": -0.58}, "mean_basin_volumes_Å3": {"Nb": 15.4, "V": 11.9, "W": 20.4}}, "structure": {"cell": {"a": 4.959, "c": 8.074}, "sites": [["Nb", "1a", 0, 0, 0], ["V", "1b", "1/3", "2/3", 0.0613], ["V", "1b", "1/3", "2/3", 0.5605], ["V", "3d", 0.1641, 0.8359, 0.3139], ["V", "3d", 0.5027, 0.4973, 0.8082], ["W", "1a", 0, 0, 0.62], ["W", "1c", "2/3", "1/3", 0.1241], ["W", "1c", "2/3", "1/3", 0.5002]], "relaxed_in": "r²SCAN", "starting_structure": "a calculated one from the Alexandria database"}, "ground_state": {"method": "r²SCAN", "program": "our DFT code", "energy_above_hull_meV_per_atom": 25, "magnetic_order": "none"}, "repeats": [{"of": "Bader's analysis", "report": ["The program critic2 divided VASP's r²SCAN density of our DFT code's structure among the atoms by Bader's method.", "Bader charges, in e, as each element's mean: Nb +0.69, V +0.17 and W −0.69.", "Where an element's atoms differ, their charges by site are: V1 +0.05, V2 +0.21, V3 +0.22, V4 +0.15, W1 −0.64, W2 −0.87 and W3 −0.56."]}], "run_times": {"this_property": ["Our DFT code, r²SCAN single point with Bader charges (12 atoms, 600 k-points): 80 s on 4 vCPUs (AMD EPYC)."]}}